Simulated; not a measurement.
{"formula": "Sr2AlO3F", "space_group": "P4/nmm", "property": "electric field gradients and quadrupole couplings", "method": {"name": "r²SCAN", "program": "dft", "known_error": "In our tests on 74 crystals, 83 quadrupole couplings of various elements lay typically 10% from the measured ones, and within 25% four times in five, though small ones can be far off."}, "notes": ["The gradients are for atoms at rest. Vzz is the tensor's principal value of largest size. A coupling is the size of eQVzz/h, for the isotope's tabulated quadrupole moment Q (Stone, IAEA, INDC(NDS)-0833, 2021). A site's number counts its element's sites in the structure's order.", "The remaining notes are on the crystal's structure and ground state.", "The gap in r²SCAN is typically 20 to 30% too narrow, by our tests."], "caution": "Some of these results are doubtful; see the notes after them.", "structure": {"origin_choice": 2, "cell": {"a": 3.725, "c": 13.21}, "sites": [["Sr", "2c", 0.25, 0.25, 0.1018], ["Sr", "2c", 0.25, 0.25, 0.3765], ["Al", "2c", 0.25, 0.25, 0.7743], ["O", "2c", 0.25, 0.25, 0.9117], ["O", "4f", 0.75, 0.25, 0.2513], ["F", "2c", 0.25, 0.25, 0.5686]], "relaxed_in": "r²SCAN", "starting_structure": "a calculated one, made by putting other elements into a structure from the Materials Project or the Crystallography Open Database and relaxing it with the learned potential PET-OMat"}, "values": {"sites": {"Sr1": {"Vzz_1e21_V_per_m2": -1.55, "asymmetry": 0.0, "isotope": "87Sr", "quadrupole_coupling_size_MHz": 11.4, "highest_NQR_line_MHz": 1.9}, "Sr2": {"Vzz_1e21_V_per_m2": -6.31, "asymmetry": 0.0, "isotope": "87Sr", "quadrupole_coupling_size_MHz": 46.5, "highest_NQR_line_MHz": 7.75}, "Al": {"Vzz_1e21_V_per_m2": 1.25, "asymmetry": 0.0, "Vzz_axis": "along c (towards a neighbouring O)", "isotope": "27Al", "quadrupole_coupling_size_MHz": 4.43, "highest_NQR_line_MHz": 1.33}, "O1": {"Vzz_1e21_V_per_m2": 1.37, "asymmetry": 0.0, "isotope": "17O", "quadrupole_coupling_size_MHz": 0.848, "highest_NQR_line_MHz": 0.255}, "O2": {"Vzz_1e21_V_per_m2": -5.16, "asymmetry": 0.87, "isotope": "17O", "quadrupole_coupling_size_MHz": 3.19, "highest_NQR_line_MHz": 0.863}, "F": {"Vzz_1e21_V_per_m2": -0.69, "asymmetry": 0.0}}}, "ground_state": {"method": "r²SCAN", "program": "dft", "energy_above_hull_meV_per_atom": 17, "magnetic_order": "none"}, "notes_on_the_results": {"notes": ["By Löwdin's projections, Al's p orbital along the axis of Vzz holds 0.41 electrons, and the two across it 0.45 each on average. These counts move charge from anions to cations, so they compare only between sites with like neighbours, and to about 0.03 electron. In our tests an imbalance of under 0.2 electron followed the gradient poorly.", "Where the asymmetry is near 1, Vzz's sign and axis say little."]}, "run_times": {"this_property": ["r²SCAN single point with electric field gradients (14 atoms, 196 k-points): 8 s on 4 vCPUs (AMD EPYC).", "r²SCAN single point (14 atoms, 196 k-points): 10 s on 4 vCPUs (AMD EPYC).", "Together these used 72 vCPU-seconds."]}}